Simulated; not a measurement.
{"material": "amorphous C₄₅Si₂₆H₂₂N₇ at 2.226 g/cm³", "nominal_atomic_percent": {"C": 45.0, "H": 22.0, "N": 7.0, "Si": 26.0}, "how_its_cells_were_made": "Learned potentials (NEPs) cooled 6 melts of about 117 atoms (starting temperature 3700 to 4000 K) at 8.1 to 35 K/ps, at the stated density. Of several coolings of each, the amorphous one of lowest energy was annealed by the learned potential PET-MAD. The amorphous ones were 6 from NEP89. VASP, in r²SCAN+rVV10 without spin, then relaxed each glass's atoms at 0 K. Springs hindered gas molecules from forming while it was hot. The density is an input. So fast a quench leaves far more dangling bonds than a real film has, and the composition may really crystallise or unmix.", "cell": "Number 2 of 6. One cell's values scatter about the glass's.", "atoms_in_the_cell": {"C": 53, "H": 26, "N": 8, "Si": 30}, "structure": {"method": "A learned potential's quench, last relaxed in r²SCAN+rVV10 by our DFT code.", "cubic_cell_side_angstrom": 10.646, "positions_angstrom": {"C": [[0.66, 4.61, 7.84], [9.08, 2.91, 6.16], [2.23, 2.15, 9.39], [3.9, 8.21, 3.15], [7.11, 6.75, 4.07], [0.87, 3.92, 4.23], [5.88, 0.95, 10.03], [7.32, 7.56, 6.92], [0.25, 8.73, 3.48], [9.71, 7.5, 7.62], [4.58, 5.97, 8.76], [1.06, 9.84, 7.54], [9.95, 3.94, 5.87], [1.6, 4.32, 5.53], [9.19, 6.69, 8.84], [3.79, 0.61, 6.52], [10.41, 4.6, 10.57], [0.13, 9.18, 4.77], [7.78, 3.16, 10.29], [0.27, 5.88, 0.59], [8.81, 4.11, 3.57], [2.15, 6.67, 4.0], [5.0, 1.36, 6.31], [4.52, 5.65, 0.97], [4.32, 0.09, 1.76], [8.32, 9.62, 3.54], [2.63, 10.48, 9.41], [9.23, 3.23, 2.38], [0.3, 10.51, 1.75], [2.92, 1.18, 10.01], [8.76, 7.92, 6.7], [0.54, 4.23, 6.56], [1.5, 4.41, 3.03], [1.32, 1.6, 8.35], [0.05, 1.21, 1.75], [1.58, 0.11, 8.39], [1.52, 8.69, 2.8], [5.85, 0.34, 8.81], [4.28, 3.13, 1.04], [1.73, 9.83, 1.78], [2.94, 0.04, 2.5], [4.97, 4.23, 0.71], [5.66, 9.57, 4.76], [6.05, 5.3, 8.72], [2.04, 5.65, 3.0], [6.96, 1.74, 4.08], [5.01, 2.71, 7.08], [2.98, 10.57, 5.56], [2.49, 7.92, 3.31], [9.55, 1.87, 2.4], [10.02, 4.53, 4.5], [7.65, 5.59, 1.11], [8.07, 0.1, 6.28]], "H": [[3.43, 5.66, 0.9], [0.87, 1.89, 1.47], [6.85, 1.55, 1.69], [3.84, 5.19, 8.99], [2.35, 3.2, 9.6], [8.52, 10.18, 8.94], [8.49, 0.57, 0.3], [0.09, 5.89, 1.67], [0.25, 1.8, 8.56], [4.78, 5.97, 1.98], [1.34, 5.98, 0.45], [10.16, 5.62, 4.51], [0.46, 3.75, 10.6], [1.41, 3.85, 2.11], [2.48, 3.69, 5.72], [5.08, 0.44, 2.48], [4.71, 2.56, 8.13], [1.65, 4.86, 8.21], [0.75, 2.83, 4.23], [2.38, 6.0, 2.05], [6.21, 2.04, 3.35], [4.51, 7.44, 3.63], [1.5, 2.04, 7.36], [2.56, 1.04, 2.71], [4.18, 3.3, 6.66], [3.36, 3.29, 1.61]], "N": [[6.5, 7.6, 10.01], [9.06, 8.23, 0.86], [0.98, 8.13, 9.74], [3.82, 8.27, 0.21], [4.53, 8.76, 7.59], [4.95, 6.84, 6.0], [6.33, 8.4, 1.85], [2.21, 7.05, 7.12]], "Si": [[9.8, 4.81, 8.83], [8.54, 0.86, 3.62], [7.43, 7.54, 0.81], [6.79, 8.57, 3.55], [4.41, 1.37, 0.42], [2.0, 6.18, 5.64], [8.98, 9.25, 5.38], [3.77, 9.85, 4.1], [8.29, 2.96, 8.39], [7.26, 6.82, 8.65], [0.9, 8.07, 7.95], [7.68, 0.41, 8.08], [7.72, 5.55, 2.95], [1.15, 10.31, 5.8], [7.77, 3.17, 4.86], [7.36, 1.51, 0.31], [6.58, 6.19, 5.76], [5.66, 8.46, 6.29], [6.54, 4.48, 10.47], [3.96, 7.11, 7.4], [4.84, 6.99, 10.3], [10.16, 7.35, 10.39], [4.16, 10.37, 8.15], [6.36, 0.56, 5.37], [8.89, 4.12, 0.78], [4.68, 8.9, 1.6], [9.59, 1.15, 5.74], [9.61, 9.18, 2.25], [6.44, 4.01, 7.33], [2.25, 9.07, 10.59]]}}, "density": {"method": "It's an input.", "g_per_cm3": 2.23}, "pressure": {"method": "The static pressure at that density, in r²SCAN+rVV10 by our DFT code.", "known_error": "It was within 1.5 GPa of VASP's in 19 films. It depends on the quench, and isn't a prediction of a deposited film's stress.", "gpa": -1.4}, "thermal_conductivity": {"method": "Calculated by the harmonic theory of Allen and Feldman, in r²SCAN+rVV10 without spin, by our plane-wave PAW DFT code. That relaxed the cell's atoms again at its volume, to 0.003 eV/Å, and found its force constants by perturbation theory, at 500 eV and the k-point (¼, ¼, ¼). They were interpolated to 4×4×4 wavevectors, with the long-ranged forces of the Born charges. A mode's diffusivity sums its couplings to the others by the heat flux, and we gave that sum's delta function a Gaussian's standard deviation of 2 meV, which is four spacings of the lower half of the modes. The modes have Bose–Einstein statistics, and the structure is frozen at every temperature. Anharmonicity, the long free paths of sound waves, any electrons' heat and a film's interfaces are left out.", "known_error": "It failed its check, and can read far too low. For 17 films of silicon nitride, silicon and carbon at room temperature, it gave a median 0.7 of the measured value, and 0.4 to 1.0 for eight in ten. It told them apart no better than one constant does. Hydrogenated silicon came out at a third of the measured value, and a bulk diamond-like carbon at under a tenth. Three carbon films read 0.8 to 1.5 at room temperature, and 0.4 to 0.9 at 100 K.", "cautions": ["Some of these results are doubtful; see the notes after them."], "at_300_k_w_per_m_k": 0.855, "along_x_y_and_z_at_300_k_w_per_m_k": [0.851, 0.791, 0.923], "by_temperature_w_per_m_k": {"100 K": 0.361, "150 K": 0.549, "200 K": 0.686, "250 K": 0.784, "300 K": 0.855, "400 K": 0.946, "500 K": 0.998, "600 K": 1.03}, "notes_on_the_results": {"cautions": ["In this cell, halving or doubling the Gaussian changes the value at 100 K by 12%."]}}, "dielectric_response": {"method": "Perturbation theory in r²SCAN+rVV10 by our DFT code, on a shifted 2×2×2 mesh, with the ions' part from the harmonic modes at Γ. One soft mode can dominate that part in a cell.", "known_error": "These weren't checked against measurements, and defect levels in a quenched cell's gap can inflate them. In 16 cells the electronic constant was a median 7% above that of a method in VASP, and the static one 11%.", "electronic_dielectric_constant": 7.89, "static_dielectric_constant": 12.0, "mean_born_charges_e": {"C": -0.99, "H": -0.04, "N": -2.99, "Si": 2.58}}, "run_times": ["r²SCAN+rVV10 relaxation, perturbation theory with a field and Allen–Feldman sums in our DFT code (117 atoms): 734 s on 16 vCPUs (AMD EPYC)."]}